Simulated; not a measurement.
{"formula": "Ag2AuZn2", "space_group": "Immm", "property": "orbital make-up of the electronic states", "method": {"name": "r²SCAN, with Löwdin's projections of the states", "program": "our DFT code", "known_error": "In our tests on 61 crystals, our DFT code and VASP agreed within 0.05 eV on a centre and 1 point on a share nine times in ten, but another choice of orbitals often changes a share by 10 to 60% of itself, and typically moves a centre by 0.1 eV, or by 0.3 for an early metal's d and 0.7 for a metal's p."}, "notes": ["Our DFT code projects the states on free atoms' orbitals, made orthogonal by Löwdin's method, and our own script averages over energy, so counts and shares are approximate.", "A shell's centre is the mean energy of the middle 80% of its filled states, over all its element's atoms, and its marks are the means around their 10% and 90% points. Its count includes its share of the bonds, so a formally empty shell has one too.", "In our tests against measurement (in arXiv:1505.05245 and arXiv:2007.11150), r²SCAN put the d states of Zn and Cd 1.6 to 3.2 eV too high.", "Energies are from the Fermi level, and states are counted down to −12 eV, or −17 for Zn 3d. A shell may have gaps between its marks, so its centre is a mean and needn't be a level. Weight in a distant band can pull a mark far out, and the centre too.", "Densities of states are of both spins, and are converged to about 5%, except beside narrow peaks and in dips. Those at the Fermi level are averaged over about 0.1 eV, so beside a steep edge they take in its tail.", "These states are calculated without spin–orbit coupling, which would split Au 5d."], "caution": "Some of these results are doubtful; see the notes after them.", "structure": {"cell": {"a": 4.007, "b": 5.827, "c": 7.12}, "sites": [["Ag", "4i", 0, 0, 0.3001], ["Au", "2b", 0, 0.5, 0.5], ["Zn", "4g", 0, 0.2859, 0]], "relaxed_in": "r²SCAN", "starting_structure": "a calculated one from the Alexandria database"}, "values": {"filled_shells": {"Ag 4d": {"electrons_per_atom": 9.9, "centre_eV": -5.1, "lower_mark_eV": -6.5, "upper_mark_eV": -4.0}, "Au 5d": {"electrons_per_atom": 9.8, "centre_eV": -4.8, "lower_mark_eV": -6.6, "upper_mark_eV": -3.7}, "Zn 3d": {"electrons_per_atom": 10.0, "centre_eV": -7.85, "lower_mark_eV": -8.2, "upper_mark_eV": -6.9}}, "states_at_the_fermi_level_per_eV_per_atom": 0.25, "mean_states_per_eV_per_atom_in_ranges_from_the_fermi_level": {"−1.5 to 0 eV": 0.26, "−0.3 to 0 eV": 0.26, "0 to 0.3 eV": 0.26, "0 to 1.5 eV": 0.24}, "shares_at_the_fermi_level_percent": {"Ag 4d": 6, "Au 5d": 4, "Zn 3d": 1, "the rest": 90}, "states_at_the_fermi_level_per_eV_per_atom_of_its_element": {"Ag 4d": 0.037, "Au 5d": 0.044, "Zn 3d": 0.005}}, "ground_state": {"method": "r²SCAN", "program": "our DFT code", "energy_above_hull_meV_per_atom": 80, "magnetic_order": "none"}, "notes_on_the_results": {"notes": ["Within 1.5 eV of the Fermi level the density of states, per eV and atom and averaged over about 0.1 eV, is highest (0.28) at −1.00 eV. Within 1.5 eV of the Fermi level it is lowest (0.21) at the upper end of that range.", "The rest of the states lies in shells that aren't named, such as most elements' outer s, or in no orbital, as between the atoms. At the Fermi level it is so large that the named shells are a poor description. Most metals' empty p shells aren't projected on, so their neighbours' counts and shares take in part of that weight.", "The remaining notes are on the crystal's structure and ground state.", "Another structure of this formula, one from Alexandria in space group C2/m, lies 47 meV per atom below the crystal."]}, "run_times": {"this_property": ["Our DFT code, r²SCAN single point with density of states (5 atoms, 11×11×11 k-mesh, 20×20×20 k-mesh for the density of states): 28 s on 16 vCPUs (Intel Xeon)."]}}